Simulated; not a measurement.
{"reaction": "Hf(CH2SiMe3)(NMe2)3 → Hf(NMe2)3 + CH2SiMe3", "what": "Loss of CH2SiMe3 from tris(dimethylamido)(trimethylsilylmethyl)hafnium as a radical, in the gas", "ligands": {"CH2SiMe3": "trimethylsilylmethyl", "NMe2": "dimethylamido"}, "about": "Each species is calculated as one uncharged molecule in vacuum, in its lowest form found, whatever its form in a real solid, liquid or vapour. Molecules are chosen to fill series, and some have never been made.", "series": ["Loss of CH2SiMe3 from M(CH2SiMe3)(NMe2)3 as a radical, in the gas", "Loss of X from Hf(NMe2)3X as a radical, in the gas"], "method": {"program": "The DFT code, in Gaussian basis sets, with all electrons and scalar relativity (X2C).", "structures": "Shapes, conformers and spins were searched with the learned potential OrbMol-v2. The lowest few of each spin were then relaxed in PBE0-D3(BJ), which also gave the harmonic vibrations. That used x2c-TZVPPall on C and H, and the energies' basis on other atoms.", "energies": "Single points on those structures, each with a search for lower electronic states, in x2c-TZVPPall (quadruple zeta from K on) with added diffuse functions, and with no counterpoise correction. Open shells are unrestricted, and so is a singlet where that lowers it. Each species has the spin that is lowest in ωB97M-V, which is the main method. ωB97M(2) is a double hybrid. Its second-order term can fail badly for a partly filled d shell, above all in the first row.", "CCSD(T)": "On restricted Hartree–Fock orbitals, in x2c-TZVPPall, plus MP2's change on going to x2c-QZVPPall with added diffuse functions. Hf to Hg instead have cc-pwCVTZ-PP and cc-pwCVQZ-PP, with core potentials. The valence is correlated, with any shells just under it, and the rest is frozen. It isn't extrapolated to a complete basis.", "thermal_terms": "An ideal gas at 1 bar, of rigid rotors with PBE0-D3(BJ)'s unscaled harmonic vibrations. The entropy of modes under about 100 cm⁻¹ is damped by Grimme's formula. Only one conformer counts, so entropies and free energies of floppy molecules are rough. All the methods share these terms, and the spin–orbit shift.", "charges_and_bond_orders": "Intrinsic charges and spin populations come from the DFT code's own form of intrinsic atomic orbitals, and bond orders are Wiberg–Mayer indices in similar orbitals.", "spin_orbit_coupling": "Its shift is that of self-consistent two-component PBE0, in a triple-zeta basis with spin–orbit core potentials on heavy atoms. A light degenerate radical has its first-order lowering instead, and a free F, Cl or Br atom has its hydride's shift plus that lowering (an atom's from the DFT code's built-in PBE atom)."}, "check_against_measurements": "This reaction counts as unchecked, as the check had too few cases like it. On 30 measured transition metals' bond enthalpies (nearly all to F, Cl or methyl, and none of them to Zr or Hf), ωB97M-V is off by a mean of 18 kJ/mol (4.8%), and passes the marks that were set beforehand.", "check_of_the_search": "Of 139 random reactions that were searched again, with 2.5 times the effort and other random starts, 0 of 263 species and 2 of 32 saddles came out over 4 kJ/mol lower. The largest fall in a barrier was 41 kJ/mol (13%). The reaction enthalpies moved by a mean of 0.1 kJ/mol (0.04%). That leaves out 1 whose repeat hadn't ended.", "products_less_reactants": {"enthalpy_at_298_K_kJ_per_mol": {"ωB97M-V": 354.6, "PBE0-D3(BJ)": 336.1, "r²SCAN-D4": 319.6, "ωB97M(2)": 353.6, "CCSD(T)": 347.2}, "agreement": "The 5 values agree on its sign. They span 35 kJ/mol, or 10% of ωB97M-V's.", "its_parts_kJ_per_mol": {"ωB97M-V electronic energy": 361.2, "spin–orbit shift": 0.4, "PBE0-D3(BJ) zero-point energy": -8.4, "heating to 298 K": 1.4}, "PBE0-D3(BJ)_entropy_at_298_K_J_per_mol_K": 207, "ωB97M-V_Gibbs_energy_at_1_bar_kJ_per_mol": {"298 K": 293, "500 K": 249, "700 K": 205}, "D3(BJ)_dispersion's_part_of_PBE0's_value_kJ_per_mol": 29.6}, "the_broken_bond_in_PBE0-D3(BJ)": {"ligand": "CH2SiMe3", "distances_Å": {"Hf–C": 2.238}, "bond_order": 0.75, "relaxed_force_constant_N_per_m": 171, "ligand's_intrinsic_charge_e": -0.46, "ligand's_Bader_charge_e": -0.62, "electronic_energy_to_part_the_unrelaxed_fragments_kJ_per_mol": 396, "their_relaxation_afterwards_kJ_per_mol": {"the rest": -8, "the ligand": -46}}, "ceilings_on_the_rate": {"method": "A rough ceiling, as no path was searched: the equilibrium constant, times the rate at which the two products would rejoin if every collision of hard spheres 5 Å across did so, and at most kT/h. A barrier to rejoining, a change of spin or the need to line up makes the real rate lower, perhaps by powers of ten. It's the forward rate alone, in the high-pressure limit, so a small molecule at a reactor's pressure can be far slower, and a surface far faster. The rates aren't checked against measurements, and an error of 10 kJ/mol changes one 8-fold at 300 °C. The methods share their entropies, whose error can be tenfold too, and isn't in the spread.", "200 °C": {"log10_of_the_rate_per_s": {"ωB97M-V": -18.5, "PBE0-D3(BJ)": -16.4, "r²SCAN-D4": -14.6, "ωB97M(2)": -18.3, "CCSD(T)": -17.6}, "spread_across_methods_in_powers_of_ten": 3.9, "in_ωB97M-V": {"set_by": "the products' parting", "ΔH_kJ_per_mol": 353, "log10_of_the_prefactor_of_exp(−ΔH/RT)_per_s": 20.5}}, "300 °C": {"log10_of_the_rate_per_s": {"ωB97M-V": -11.6, "PBE0-D3(BJ)": -9.9, "r²SCAN-D4": -8.4, "ωB97M(2)": -11.5, "CCSD(T)": -10.9}, "spread_across_methods_in_powers_of_ten": 3.2, "in_ωB97M-V": {"set_by": "the products' parting", "ΔH_kJ_per_mol": 352, "log10_of_the_prefactor_of_exp(−ΔH/RT)_per_s": 20.4}}, "400 °C": {"log10_of_the_rate_per_s": {"ωB97M-V": -6.8, "PBE0-D3(BJ)": -5.4, "r²SCAN-D4": -4.1, "ωB97M(2)": -6.7, "CCSD(T)": -6.2}, "spread_across_methods_in_powers_of_ten": 2.7, "in_ωB97M-V": {"set_by": "the products' parting", "ΔH_kJ_per_mol": 350, "log10_of_the_prefactor_of_exp(−ΔH/RT)_per_s": 20.4}}}, "species": [{"species": "Hf(CH2SiMe3)(NMe2)3", "name": "tris(dimethylamido)(trimethylsilylmethyl)hafnium", "formula": "C10H29HfN3Si", "spin": "singlet", "starts_relaxed": {"by the learned potential": 40, "by DFT, until clearly higher": 2}, "in_PBE0-D3(BJ)": {"bonds_to_the_centre": [{"ligand": "CH2SiMe3", "count": 1, "distances_Å": {"Hf–C": 2.238}, "bond_order": 0.75, "relaxed_force_constant_N_per_m": 171, "ligand's_intrinsic_charge_e": -0.46}, {"ligand": "NMe2", "count": 3, "distances_Å": {"Hf–N": 2.026}, "bond_order": 1.0, "relaxed_force_constant_N_per_m": 306, "ligand's_intrinsic_charge_e": -0.3}], "angles_degrees": {"C–Hf–N": [106, 107, 111], "N–Hf–N": [110, 111, 112]}, "centre's_charge_e": {"intrinsic": 1.36, "Bader": 2.39}, "dipole_moment_D": 1.82, "highest_filled_level_eV": -6.13, "orbital_gap_eV": 5.79, "zero_point_energy_kJ_per_mol": 998.1, "entropy_at_298_K_J_per_mol_K": 714, "strongest_harmonic_infrared_bands_[cm⁻¹,km/mol]": [[921, 254], [985, 337], [1295, 160], [2970, 568], [3008, 275]], "atoms_Å": "Hf 0.000 0.000 0.000; C 2.818 -0.250 4.354; Si 1.268 0.097 3.346; C 1.082 1.969 3.247; C -0.197 -0.626 4.275; C 1.367 -0.649 1.648; H 2.748 0.178 5.358; H 3.702 0.175 3.870; H 2.982 -1.325 4.457; H 1.915 2.409 2.693; H 1.075 2.414 4.245; H 0.162 2.269 2.741; H -1.135 -0.464 3.742; H -0.292 -0.182 5.269; H -0.072 -1.704 4.403; H 1.302 -1.741 1.755; H 2.374 -0.449 1.248; C -2.527 0.549 1.505; N -1.936 -0.312 0.510; C -2.881 -1.266 -0.010; H -1.790 1.254 1.907; H -2.924 -0.019 2.358; H -3.355 1.143 1.093; H -3.747 -0.770 -0.471; H -2.418 -1.894 -0.773; H -3.269 -1.926 0.780; C 0.389 -2.561 -1.410; N 0.499 -1.135 -1.596; C 1.029 -0.783 -2.887; H 1.362 -3.064 -1.498; H -0.291 -3.021 -2.142; H -0.002 -2.800 -0.413; H 1.104 0.301 -2.989; H 2.031 -1.209 -3.047; H 0.389 -1.149 -3.702; C -0.441 3.125 -0.298; N 0.385 1.949 -0.364; C 1.762 2.255 -0.670; H -0.099 3.819 0.483; H -0.434 3.677 -1.249; H -1.477 2.858 -0.081; H 2.370 1.343 -0.709; H 1.864 2.751 -1.646; H 2.216 2.911 0.086"}}, {"species": "Hf(NMe2)3", "name": "tris(dimethylamido)hafnium", "formula": "C6H18HfN3", "spin": "doublet", "⟨S²⟩_in_ωB97M-V": 0.752, "starts_relaxed": {"by the learned potential": 32, "by DFT, until clearly higher": 1}, "in_PBE0-D3(BJ)": {"bonds_to_the_centre": [{"ligand": "NMe2", "count": 3, "distances_Å": {"Hf–N": 2.024}, "bond_order": 1.01, "relaxed_force_constant_N_per_m": 302, "ligand's_intrinsic_charge_e": -0.33}], "angles_degrees": {"N–Hf–N": [120]}, "centre's_charge_e": {"intrinsic": 0.98, "Bader": 1.86}, "centre's_intrinsic_spin_population": 1.04, "dipole_moment_D": 0.32, "highest_filled_level_eV": -4.0, "orbital_gap_eV": 3.04, "zero_point_energy_kJ_per_mol": 639.5, "entropy_at_298_K_J_per_mol_K": 534, "strongest_harmonic_infrared_bands_[cm⁻¹,km/mol]": [[984, 354], [1293, 151], [2971, 678], [3010, 225], [3069, 131]], "atoms_Å": "Hf 0.000 0.000 0.000; C 2.575 1.302 -0.858; N 1.780 0.101 -0.957; C 2.414 -0.897 -1.779; H 2.723 1.781 -1.837; H 3.569 1.097 -0.437; H 2.100 2.036 -0.198; H 3.382 -1.215 -1.366; H 2.600 -0.523 -2.796; H 1.783 -1.784 -1.875; C -2.120 1.656 1.350; N -0.992 1.705 0.450; C -0.739 3.041 -0.024; H -1.969 2.306 2.224; H -3.052 1.972 0.860; H -2.275 0.643 1.735; H 0.094 3.054 -0.732; H -1.612 3.456 -0.546; H -0.493 3.728 0.798; C -0.179 -3.003 0.102; N -0.945 -1.782 0.170; C -2.350 -2.036 0.350; H 0.892 -2.793 0.006; H -0.301 -3.609 1.011; H -0.474 -3.627 -0.754; H -2.553 -2.567 1.292; H -2.920 -1.104 0.363; H -2.756 -2.652 -0.465"}}, {"species": "CH2SiMe3", "name": "trimethylsilylmethyl radical", "formula": "C4H11Si", "smiles": "[CH2][Si](C)(C)C", "spin": "doublet", "⟨S²⟩_in_ωB97M-V": 0.753}], "run_times": ["search over shapes, conformers and spins, with the learned potential OrbMol-v2, 3 runs (16 to 44 atoms): 24 to 756 s each on 4 vCPUs (AMD EPYC).", "PBE0-D3(BJ) relaxations and vibrations, in the DFT code, 2 runs (28 to 44 atoms): 367 to 1,497 s each on 16 vCPUs (AMD EPYC).", "single points in four functionals, with PBE0's charges and bond orders, in the DFT code, 2 runs (28 to 44 atoms): 234 to 477 s each on 16 vCPUs (AMD EPYC).", "PBE0-D3(BJ) relaxations and vibrations, in the DFT code (16 atoms): 125 s on 4 vCPUs (AMD EPYC).", "single points in four functionals, with PBE0's charges and bond orders, in the DFT code (16 atoms): 114 s on 4 vCPUs (AMD EPYC).", "PBE0 single points without and with spin–orbit coupling, in the DFT code (44 atoms): 41 s on 16 vCPUs (AMD EPYC).", "CCSD(T) in a triple-zeta basis, and MP2 in a quadruple-zeta one, in the DFT code (44 atoms): 194 s on one H200.", "PBE0 single points without and with spin–orbit coupling, in the DFT code (28 atoms): 122 s on 8 vCPUs (AMD EPYC).", "CCSD(T) in a triple-zeta basis, and MP2 in a quadruple-zeta one, in the DFT code (28 atoms): 174 s on one H100.", "PBE0 single points without and with spin–orbit coupling, in the DFT code (16 atoms): 94 s on 4 vCPUs (AMD EPYC).", "CCSD(T) in a triple-zeta basis, and MP2 in a quadruple-zeta one, in the DFT code (16 atoms): 222 s on 16 vCPUs (AMD EPYC).", "PBE0-D3(BJ) single points of the two unrelaxed fragments, in the DFT code (28 atoms): 41 s on 16 vCPUs (AMD EPYC)."]}